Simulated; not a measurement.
{"formula": "SrAuAl", "space_group": "P2_13", "property": "electric field gradients and quadrupole couplings", "method": {"name": "r²SCAN", "program": "dft", "known_error": "These runs use's own PAW data, which differ from the ground state's."}, "notes": ["The gradients are for atoms at rest. Vzz is the tensor's principal value of largest size. A coupling is the size of eQVzz/h, for the isotope's tabulated quadrupole moment Q (Stone, IAEA, INDC(NDS)-0833, 2021).", "Spin–orbit coupling is left out, which can move the gradients at and beside Au. In our tests it moved some heavy elements' by next to nothing, and Bi's in Bi₂Se₃ by over half."], "caution": "Some of these results are doubtful; see the notes after them.", "values": {"sites": {"Sr": {"Vzz_1e21_V_per_m2": 0.4, "asymmetry": 0.0, "isotope": "87Sr", "quadrupole_coupling_size_MHz": 2.98, "highest_NQR_line_MHz": 0.497}, "Au": {"Vzz_1e21_V_per_m2": 34.3, "asymmetry": 0.0, "Vzz_axis": "along ⟨111⟩", "isotope": "197Au", "quadrupole_coupling_size_MHz": 453, "highest_NQR_line_MHz": 227}, "Al": {"Vzz_1e21_V_per_m2": 3.72, "asymmetry": 0.0, "isotope": "27Al", "quadrupole_coupling_size_MHz": 13.2, "highest_NQR_line_MHz": 3.95}}}, "structure": {"cell": {"a": 6.829}, "sites": [["Sr", "4a", 0.1062, 0.1062, 0.1062], ["Au", "4a", 0.8291, 0.8291, 0.8291], ["Al", "4a", 0.4098, 0.4098, 0.4098]], "relaxed_in": "r²SCAN", "starting_structure": "a calculated one from the Alexandria database"}, "ground_state": {"method": "r²SCAN", "program": "dft", "energy_above_hull_meV_per_atom": 0, "magnetic_order": "none"}, "notes_on_the_results": {"notes": ["Among the atoms of Au, Vzz lies along 4 different directions.", "By Löwdin's projections in the DFT code, Au's d orbitals hold 9.59 electrons, and dxy + dx²−y² − (dxz + dyz)/2 − dz² is −0.09, with z along the axis of Vzz. These counts move charge from anions to cations, so they compare only between sites with like neighbours, and to about 0.03 electron. A positive imbalance makes Vzz more positive, but uneven p orbitals, which aren't counted, often outweigh it.", "The gradient at Au is less sure than the known error says. Those of linear gold(I) were 11 to 38% too small, and those of square-planar gold(III) up to 1.9 mm/s off, most of all where the measured one is near zero.", "At Sr and Al, a coarser mesh of k-points may change the gradient by up to a quarter, or by 0.04 × 10²¹ V/m² where it is small."]}, "run_times": {"this_property": ["r²SCAN single point with electric field gradients (12 atoms, 686 k-points): 58 s on 4 vCPUs (Intel Xeon).", "r²SCAN single point with electric field gradients on a coarser k-mesh as a check (12 atoms, 250 k-points): 25 s on 4 vCPUs (Intel Xeon).", "r²SCAN single point (12 atoms, 250 k-points): 22 s on 4 vCPUs (AMD EPYC).", "Together these used 7.0 vCPU-minutes."]}}